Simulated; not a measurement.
{"formula": "Ba2Ru2Ge2C", "space_group": "C2/m", "property": "band gap", "method": {"name": "HSE06, without phonons or spin–orbit coupling", "program": "dft", "known_error": "In our tests HSE06 closed several narrow gaps, of up to 0.3 eV, and an optical one of 0.75 eV. A zero can also be false where the real crystal has a lower symmetry."}, "values": {"band_gap_eV": 0.0}, "structure": {"cell": {"a": 11.685, "b": 4.265, "c": 7.864, "beta": 124.65}, "sites": [["Ba", "4i", 0.4413, 0, 0.6838], ["Ru", "4i", 0.1797, 0, 0.0647], ["Ge", "4i", 0.2045, 0, 0.7737], ["C", "2a", 0, 0, 0]], "relaxed_in": "r²SCAN", "starting_structure": "a calculated one from the Alexandria database"}, "ground_state": {"method": "r²SCAN", "program": "dft", "energy_above_hull_meV_per_atom": 0, "band_gap_eV": 0.0, "magnetic_order": "none"}, "run_times": {"this_property": ["HSE06 single point with band energies (7 atoms, 108 k-points, bands at 8 k-points): 22 s on 16 vCPUs (AMD EPYC)."]}}